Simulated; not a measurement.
{"formula": "Sc3InS", "space_group": "Pnma", "property": "relaxed structure and formation energy", "method": {"name": "r²SCAN", "program": "dft", "known_error": "On compounds other than oxides and halides in our tests, it missed measured formation enthalpies by 0.06 eV per atom and volumes by 1.6% on average. Its competing phases and elements may have used any of our builds. Put on one zero, their energies agreed within 0.13 meV per atom in nine of ten, but about one magnetic run in fifty ended in another state."}, "notes": ["A learned potential took the relaxation's first steps, and DFT finished it. No distortion of lower symmetry was looked for, except any that an order of spins or orbitals brings, so the crystal may be unstable against one.", "The hull is built from a list of measured and predicted phases of these elements, in the same method. Most of those were relaxed by a learned potential and then loosely by DFT, which in a few left the potential's cell as it was.", "In our tests the cohesive energies of 22 transition metals missed by 0.4 eV per atom on average, and a compound carries its elements' errors in proportion.", "The states at the Fermi level are averaged over about 0.1 eV.", "A label such as Sc1 counts that element's sites, in the structure's order.", "The formation energy is relative to hcp Sc (ferromagnetic in r²SCAN, unlike the real metal; the moments lower that metal by about 40 meV per Sc atom), tetragonal In and orthorhombic S₈.", "Our list of phases has no other structure of this formula, so none was compared."], "caution": "Some of these results are doubtful; see the notes after them.", "structure": {"cell": {"a": 8.398, "b": 3.658, "c": 13.86}, "sites": [["Sc", "4c", 0.034, 0.25, 0.1126], ["Sc", "4c", 0.1651, 0.25, 0.5054], ["Sc", "4c", 0.2938, 0.25, 0.7839], ["In", "4c", 0.4257, 0.25, 0.1705], ["S", "4c", 0.156, 0.25, 0.9437]], "relaxed_in": "r²SCAN", "before_relaxation": {"source": "a calculated one from the Alexandria database", "space_group": "Pnma", "cell": {"a": 8.407, "b": 3.664, "c": 13.909}, "sites": [["Sc", "4c", 0.036, 0.25, 0.1124], ["Sc", "4c", 0.166, 0.25, 0.5049], ["Sc", "4c", 0.2923, 0.25, 0.783], ["In", "4c", 0.4266, 0.25, 0.17], ["S", "4c", 0.1549, 0.25, 0.9426]]}}, "values": {"formation_energy_eV_per_atom": -1.132, "energy_above_hull_meV_per_atom": 7, "cohesive_energy_eV_per_atom": 4.62, "band_gap_eV": 0.0, "states_at_fermi_level_per_eV_per_atom": 0.62, "unenhanced_sommerfeld_coefficient_mJ_per_K2_per_mol_of_atoms": 1.46, "density_g_per_cm3": 4.4, "volume_Å3_per_atom": 21.29, "magnetic_order": "antiferromagnetic", "kind_of_order_is_decided_in_this_method": false, "net_moment_μB_per_formula_unit": 0.0, "dimensions_of_bonding": 3, "is_polar": false, "nearest_neighbours_Å": {"Sc–S": 2.5, "Sc–In": 3.03}, "neighbours": {"Sc1": "3 S (2 at 2.55 and 1 at 2.56 Å), 2 In at 3.14 and 3.39 Å and 11 Sc at 3.33 to 3.66 Å", "Sc2": "2 S at 2.52 Å (93° apart), 3 In (2 at 3.03 and 1 at 3.16 Å) and 9 Sc at 3.32 to 3.66 Å", "Sc3": "1 S at 2.50 Å, 4 In (2 at 3.03 and 2 at 3.05 Å) and 8 Sc at 3.33 to 3.66 Å", "In": "9 Sc at 3.03 to 3.39 Å", "S": "6 Sc at 2.50 to 2.56 Å [SSc₆ octahedron, angles 86 to 93°]"}, "shortest_distances_of_other_pairs_Å": {"In–In": 3.66}, "lowest_mixture_of_other_formulas": [{"formula": "Sc6InS4", "space_group": "Cmcm", "share_of_atoms": 0.55, "formation_energy_eV_per_atom": -1.681, "structure_is_by_analogy": true}, {"formula": "Sc2In", "space_group": "P6_3/mmc", "share_of_atoms": 0.45, "formation_energy_eV_per_atom": -0.477, "structure_is_from": "the Materials Project"}], "energy_above_that_mixture_meV_per_atom": 7}, "notes_on_the_results": {"notes": ["Through its 3 S, Sc1 shares edges with 3 Sc, and corners with 9 Sc (Sc–S–Sc 86 to 177°). Through its 2 S, Sc2 shares an edge with 1 Sc, and corners with 8 Sc (Sc–S–Sc 86 to 177°). Through its 1 S, Sc3 shares corners with 5 Sc (Sc–S–Sc 91 to 176°). That count leaves out In.", "The relaxed crystal is itself among the listed phases, one from Alexandria.", "The magnetic order is undecided, since the lowest states are too close to rank with confidence. Only some starts reach its moments, and DFT often gives such a metal moments that the real one lacks, so this one's may not be real."]}, "run_times": {"relaxation_and_ground_state": ["The learned potential PET-MAD, first guess at the structure, which DFT may not use (20 atoms): 15 s on 4 vCPUs (AMD EPYC).", "r²SCAN single point, 3 runs (20 atoms): from 15 s (96 k-points, light settings) to 44 s (20 k-points, spin-polarised) on 4 vCPUs (AMD EPYC), summing to 80 s.", "r²SCAN single point, 23 runs: from 17 s (20 atoms, 210 k-points) to 93 s (20 atoms, 210 k-points, spin-polarised) on 16 vCPUs (AMD EPYC), summing to 13 min.", "r²SCAN relaxation, 2 runs (20 atoms): 18 s (84 k-points, 5 steps) and 1.9 min (96 k-points, spin-polarised, 6 steps) on 16 vCPUs (AMD EPYC).", "r²SCAN single point with band energies (20 atoms, 210 k-points, bands at 124 k-points, spin-polarised): 2.6 min on 16 vCPUs (AMD EPYC).", "Together these used 5.0 vCPU-hours."]}}